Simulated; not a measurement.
{"formula": "Cu6Au2Ga", "space_group": "C2/m", "property": "plasma frequency and Fermi velocity", "method": {"name": "r²SCAN", "program": "The DFT code and BoltzTraP2 26.3.1", "known_error": "In our tests on 28 metals, its plasma frequencies missed the measured ones by 13% in the median and were mostly too high, most of all in the magnets Fe and FeSn, at 1.7 and 2.6 times the measured."}, "notes": ["BoltzTraP2 interpolated the bands from 1272 irreducible k-points. The sums over the Fermi surface are at 300 K, without spin–orbit coupling. The plasma frequency is Drude's, unscreened. All electrons are taken to have one mean free path λ, which isn't calculated. Correlations that make electrons heavier are left out."], "structure": {"cell": {"a": 7.659, "b": 4.979, "c": 6.598, "beta": 103.25}, "sites": [["Cu", "4i", 0.2489, 0, 0.4931], ["Cu", "8j", 0.0342, 0.2541, 0.6871], ["Au", "4i", 0.318, 0, 0.9133], ["Ga", "2a", 0, 0, 0]], "relaxed_in": "r²SCAN", "starting_structure": "a calculated one from the Alexandria database"}, "values": {"plasma_frequency_eV": 6.33, "rms_fermi_velocity_1e5_m_per_s": 8.83, "resistivity_times_mean_free_path_1e-16_ohm_m2": 11.4, "lowest_plasma_frequency_eV": 5.67, "highest_plasma_frequency_eV": 7.1, "resistivity_times_mean_free_path_along_best_axis_1e-16_ohm_m2": 9.15, "resistivity_times_mean_free_path_along_worst_axis_1e-16_ohm_m2": 14.2}, "ground_state": {"method": "r²SCAN", "program": "dft", "energy_above_hull_meV_per_atom": 75, "magnetic_order": "none"}, "notes_on_the_results": {"notes": ["The plasma frequency is 7.10 eV at 20° from a, 6.15 along b and 5.67 at 20° from the normal to the ab plane, with a root mean square of 6.33. On their own k-mesh, these sums have 0.27 states per eV and atom at the Fermi level.", "The resistivity times λ is 9.15 × 10⁻¹⁶ Ω m² at 17° from a, 11.9 along b and 14.2 at 17° from the normal to the ab plane, with a harmonic mean of 11.4."]}, "run_times": {"this_property": ["r²SCAN single point with band energies, 6 runs (9 atoms, 384 k-points): from 10 s (bands at 171 k-points) to 20 s (bands at 636 k-points) on 16 vCPUs (AMD EPYC), summing to 93 s.", "BoltzTraP2, band interpolation and Boltzmann transport, 3 runs (9 atoms, 6 bands): from 16 s (171 irreducible k-points) to 18 s (1,272 irreducible k-points) on 4 vCPUs (Intel Xeon), summing to 50 s.", "Together these used 28 vCPU-minutes."]}}